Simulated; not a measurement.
{"title": "A matched pair for the selective deposition of Mo: Mo(CO)₆, with no inhibitor, on NiSi(010) and on SiO₂", "precursor": "Mo(CO)₆ [hexacarbonylmolybdenum]", "co-reactant": "H₂ [hydrogen]", "series": ["Selective deposition: Mo(CO)₆ [hexacarbonylmolybdenum], with no inhibitor, on two surfaces. The first is each member in turn, and the second is amorphous SiO₂ with 4.1 OH per nm²", "Selective deposition: each precursor, with no inhibitor, on two surfaces. The first is bare NiSi(010), in the setting Pnma, whose b is the shortest axis, and the second is amorphous SiO₂ with 4.1 OH per nm²"], "method": "Plane-wave PAW DFT, on periodic slabs. Learned potentials quenched any glass and proposed the poses and paths, and r²SCAN+rVV10 refined the lowest, so it gives the structures, bond lengths and charges. The other functionals' energies are single points on those structures, with hybrids only where the slab has a gap. A lower pose or path may exist, and only a few sorts of first reaction were searched.", "known_errors": "Such calculations failed our test of whether they predict a measured selectivity. A kinetic rule, which we fixed beforehand, turned their energies into a call of growth on one surface, on the other, or with no selectivity. It was right for 22 of 50 published cases (44%), where always saying “no selectivity” is right for 25. Of the 25 selective cases it got 6 and had 3 backwards, and it called 9 of the other 25 selective. Where all the functionals agreed it was right for 19 of 38. On 24 further cases it got 11, as does that same guess. This tests the slabs, the energies and that rule together, and says nothing of any one energy's accuracy. The simpler comparisons of rates that are given here weren't tested themselves, and neither they nor the methods' agreement should be read as a forecast of whether or where a film grows. Each surface is one small, ideal patch, which is taken to stay as it is. A rate is that of the most reactive site that was found, however scarce, so a face with few such sites can seem as reactive as one with many. Steps, grain boundaries, dirt, later reactions, the precursor's decomposition in the gas and the growth of nuclei are left out, so a ratio of first steps' rates isn't a film's selectivity. This method's transition states missed our check against measurements: r²SCAN+rVV10 put 18 of 19, mostly of small molecules on silicon and metals, lower against the gas than experiments do, and was off by 0.38 eV on average (76% of their mean size, or 3.7 decades in a rate at 250 °C), and rev-vdW-DF2 by 0.30 eV (59%). A second check judged r²SCAN+rVV10's mean errors by pass marks that we fixed beforehand. Its measurements are mostly of small molecules, and its desorptions mostly of weakly bound ones, near 200 K. The 55 free-energy barriers to desorption from metals were 22% off, mostly too high, which passes, but is no better than guessing one value for all (rev-vdW-DF2 was 30% off, mostly too low, and misses). Without Au and Ag r²SCAN+rVV10's error is 32%, which would miss. The 31 on bare oxides and graphite were 18% off, which passes (rev-vdW-DF2 was 29% off, and misses). The 20 prefactors of desorption were 1.5 decades off, mostly too high, which only just passes, but is no better than guessing one value for all. The 16 free-energy barriers to a first reaction on metals were 26% off, mostly too low, which misses (rev-vdW-DF2 was 26% off, mostly too low, and misses). The 14 free-energy barriers to a layer's decomposition on metals were 51% off, mostly too high, which misses, and is no better than guessing one value for all (rev-vdW-DF2 was 50% off, and misses). The worst was four times too high, in a perfect layer that left its fragments no free site, and 3 more layers gave no value. The 10 chances that a precursor reacts at a collision were 4.2 decades off, too high in 8, which misses, and is no better than guessing one value for all (rev-vdW-DF2 was 4.0 decades off, too high in 8, and misses). About half of those references are our estimates from the dose that saturates a face, whereas the calculation is for its best site. The 12 chances that H₂ or CH₄ reacts at a collision with a metal were 1.6 decades off, too high in 12, which passes (rev-vdW-DF2 was 1.0 decades off, too high in 10, and passes). The 43 full layers' densities were 27% off, which misses. On metals the outcome was right for 42 of 43 molecules that react on heating, and 18 of 27 that leave whole, which misses. Another 5 of its slowest cases hadn't ended. No rate was checked for a precursor of Mo, Ru or Hf, on a native oxide, or for any precursor on a layer. The NiSi(010) slab isn't in its lowest form. The values here count from the slab as it was prepared, unless they say otherwise. We didn't test whether a state has taken a lower form. The SiO₂ slab isn't in its lowest form. The values here count from the slab as it was prepared, unless they say otherwise.", "definitions": "Energies are electronic ones, in eV, with no zero-point term. A binding energy, a top and a reaction energy count from the surface and the molecule apart, and are negative where they lie lower. A reaction's top is its highest saddle, or what stands in for one, and its products may lie higher still. Its barrier is that top above the whole molecule's bound state, as it's given. No barrier was searched between that state and the gas or a path's start, so the desorption barrier is taken as the binding's size. A reaction's values are those of the site where its path was followed, and its product may lie lower at another. A table of the fastest reaction's rates takes each method's own fastest at each temperature. A star marks what is bound to the surface, and ·H a molecule or ligand that has taken up a hydrogen.", "rates": {"about": "Rates are by transition-state theory, from each named method's energies on r²SCAN+rVV10's structures, with a value for each temperature. The spread is the range of the methods' logarithms. rev-vdW-DF2 and optB88-vdW are close kin, so their agreement shows little. Gases are ideal, with their translation, rigid rotation, symmetry number and spin. Calculated vibrations are r²SCAN+rVV10's harmonic ones, of the whole molecule and of the surface's light atoms that it engages. A small imaginary one counts as real, and any under 50 cm⁻¹ is raised to that. Every site is taken to cover 0.2 nm², to match the calculated one, to ignore its neighbours and to trap each molecule that strikes it while it's empty. Desorption follows from that by detailed balance. “At once” marks a constant over kT/h, about 10¹³ s⁻¹, where this theory fails and no spread is given. A reaction's rate is how fast an unreacted site is converted for good, if that were its only reaction. A product can fall back until its by-product leaves, or until a further step uses it up, which is assumed to take a second. Only the time that a site spends unreacted is counted, so a rate can exceed that step's. An H atom that splits off an arriving molecule on a metal is assumed not to return. The rate includes the wait for a molecule, so it can't exceed the collisions, and methods that all reach that limit may still differ on the barrier. Tunnelling, other conformers and a weakly bound molecule's free gliding are left out, so the spread isn't the whole error. These are single steps on an ideal face, and not rates of growth.", "celsius": [150, 250, 350], "pressures_Pa": {"precursor": 10, "co-reactant": 100}}, "surfaces": {"NiSi(010)": {"is": "bare NiSi(010), in the setting Pnma, whose b is the shortest axis", "note": "This five-layer slab takes a (1×2) distortion of up to 0.5 Å, which is calculated and not a measured one, and an adsorbate can change it.", "work_function_eV": {"r²SCAN+rVV10": 4.78}}, "SiO₂": {"is": "amorphous SiO₂ with 4.1 OH per nm²", "note": "This is one patch of 1.5 nm² of one glass, whose sites differ from each other and from other patches'. It has strained small rings, and hollows about 5 Å deep.", "slab's_band_edges_from_the_vacuum_eV": {"r²SCAN+rVV10": {"highest_filled": -8.15, "lowest_empty": -1.93}, "HSE06-D3(BJ)": {"highest_filled": -9.09, "lowest_empty": -1.75}}}}, "precursor_on_the_clean_surfaces": {"SiO₂": {"cell": "1.45 nm², 101 atoms before the gas, 1×1 k-points and 540 eV", "whole_molecule": {"held_by": "2 hydrogen bonds between its O and the face's H", "shortest_distances_Å": {"its O to the face's H": 1.9}, "bader_charge_of_the_bound_molecule_e": 0.0, "binding_energy_eV": {"r²SCAN+rVV10": -0.76, "rev-vdW-DF2": -0.64, "optB88-vdW": -0.95, "HSE06-D3(BJ)": -0.89, "ωB97M-V": -0.78, "spread": "0.31 eV (41%)"}, "vibrations": "calculated", "desorption": {"log10_prefactor_per_second_at_250_C": 17.6, "log10_rate_constant_per_second": {"r²SCAN+rVV10": [9.9, 11.4, 12.3], "rev-vdW-DF2": [11.3, 12.5, "at once"], "optB88-vdW": [7.5, 9.5, 10.8], "HSE06-D3(BJ)": [8.3, 10.1, 11.3], "ωB97M-V": [9.6, 11.1, 12.2], "spread": [3.8, 3.0, null]}}}, "fastest_reaction_by_r²SCAN+rVV10_at_250_C": {"equation": "Mo(CO)₆ → Mo(CO)₅* + CO", "sort": "loss of its CO to the gas", "lengths_at_its_top_Å": {"Mo–C, parting": 3.02, "Mo–O, forming": 2.88}, "reaction_energy_with_the_by_product_in_the_gas_eV": {"r²SCAN+rVV10": 0.25, "rev-vdW-DF2": 0.41, "optB88-vdW": 0.06, "HSE06-D3(BJ)": 0.16, "ωB97M-V": 0.05, "spread": "0.36 eV (144%)"}, "desorption_barrier_of_the_by_product_eV": {"r²SCAN+rVV10": 0.11, "rev-vdW-DF2": 0.09, "optB88-vdW": 0.14, "HSE06-D3(BJ)": 0.12, "ωB97M-V": 0.11, "spread": "0.05 eV (45%)"}, "vibrations": "calculated", "log10_prefactor_per_second_at_250_C": 13.3}}}, "co_reactant_on_the_clean_surface": {"NiSi(010)": {"cell": "1.13 nm², 80 atoms before the gas, 3×3 k-points and 510 eV", "whole_molecule": {"held_by": "no bond or hydrogen bond, going by distances", "shortest_distances_Å": {"its H to the face's Ni": 1.68}, "its_most_stretched_bond": "H–H, by 10%", "bader_charge_of_the_bound_molecule_e": -0.03, "binding_energy_eV": {"r²SCAN+rVV10": -0.33, "rev-vdW-DF2": -0.17, "optB88-vdW": -0.1, "spread": "0.23 eV (70%)"}, "vibrations": "calculated", "desorption": {"log10_prefactor_per_second_at_250_C": 14.9, "log10_rate_constant_per_second": {"r²SCAN+rVV10": [12.1, 12.7, 13.0], "rev-vdW-DF2": ["at once", "at once", "at once"], "optB88-vdW": ["at once", "at once", "at once"]}}}, "fastest_reaction_by_r²SCAN+rVV10_at_250_C": {"equation": "H₂ → H* + H*", "doubts": ["Some of these results are doubtful; see the notes after them."], "sort": "scission of its H–H bond", "lengths_at_its_top_Å": {"H–H, parting": 1.44}, "bader_charge_of_the_gas's_atoms_at_its_end_e": -1.34, "barrier_eV": {"r²SCAN+rVV10": 0.45, "rev-vdW-DF2": 0.42, "optB88-vdW": 0.44, "spread": "0.03 eV (7%)"}, "top_eV": {"r²SCAN+rVV10": 0.12, "rev-vdW-DF2": 0.24, "optB88-vdW": 0.34, "spread": "0.22 eV (183%)"}, "reaction_energy_eV": {"r²SCAN+rVV10": -1.33, "rev-vdW-DF2": -1.05, "optB88-vdW": -1.06, "spread": "0.28 eV (21%)"}, "vibrations": "calculated", "log10_prefactor_per_second_at_250_C": 12.9, "notes_on_the_results": {"doubts": ["Its reaction energy is that of a lower form of the product, to which no way was calculated."]}}, "log10_rate_of_the_fastest_reaction_per_site_per_second": {"r²SCAN+rVV10": [2.7, 2.9, 3.1], "rev-vdW-DF2": [1.2, 1.7, 2.1], "optB88-vdW": [0.1, 0.8, 1.3], "spread": [2.6, 2.1, 1.8]}}}, "co_reactant_on_what_the_precursor_leaves_at_250_C": {"SiO₂": {"the_fragment": "It's the product of Mo(CO)₆ → Mo(CO)₅* + CO. The fragment is taken as given. By r²SCAN+rVV10 at 250 °C and 10 Pa it forms at 10^-4.7 s⁻¹ for each site. An atom that is called the face's may be the fragment's.", "cell": "1.45 nm², 112 atoms before the gas, 1×1 k-points and 540 eV", "doubts": ["Some of these results are doubtful; see the notes after them."], "whole_molecule": {"held_by": "no bond or hydrogen bond, going by distances", "shortest_distances_Å": {"its H to the face's Si": 3.43}, "bader_charge_of_the_bound_molecule_e": 0.0, "binding_energy_eV": {"r²SCAN+rVV10": -0.07, "rev-vdW-DF2": -0.12, "optB88-vdW": -0.1, "HSE06-D3(BJ)": -0.1, "ωB97M-V": -0.05, "spread": "0.07 eV"}, "vibrations": "calculated", "desorption": {"log10_prefactor_per_second_at_250_C": 11.3, "log10_rate_constant_per_second": {"r²SCAN+rVV10": [11.5, 11.5, 11.5], "rev-vdW-DF2": [10.9, 11.0, 11.0], "optB88-vdW": [11.2, 11.2, 11.2], "HSE06-D3(BJ)": [11.1, 11.2, 11.2], "ωB97M-V": [11.7, 11.7, 11.6], "spread": [0.8, 0.7, 0.6]}}}, "fastest_reaction_by_r²SCAN+rVV10_at_250_C": {"equation": "Mo(CO)₅* + H₂ → Mo(CO)₅(H₂), which leaves the face", "sort": "displacement of the whole fragment from the face", "lengths_at_its_top_Å": {"Mo–O, parting": 3.05, "Mo–H, forming": 2.65}, "barrier_eV": {"r²SCAN+rVV10": 0.42, "rev-vdW-DF2": 0.44, "optB88-vdW": 0.45, "HSE06-D3(BJ)": 0.39, "ωB97M-V": 0.41, "spread": "0.06 eV (14%)"}, "top_eV": {"r²SCAN+rVV10": 0.35, "rev-vdW-DF2": 0.31, "optB88-vdW": 0.36, "HSE06-D3(BJ)": 0.29, "ωB97M-V": 0.36, "spread": "0.07 eV (20%)"}, "reaction_energy_with_the_by_product_in_the_gas_eV": {"r²SCAN+rVV10": 0.83, "rev-vdW-DF2": 0.69, "optB88-vdW": 1.06, "HSE06-D3(BJ)": 0.88, "ωB97M-V": 0.79, "spread": "0.37 eV (45%)"}, "desorption_barrier_of_the_by_product_eV": {"r²SCAN+rVV10": 0.82, "rev-vdW-DF2": 0.72, "optB88-vdW": 0.97, "HSE06-D3(BJ)": 0.97, "ωB97M-V": 0.81, "spread": "0.25 eV (30%)"}, "vibrations": "calculated", "log10_prefactor_per_second_at_250_C": 10.7}, "log10_rate_of_the_fastest_reaction_per_site_per_second": {"r²SCAN+rVV10": [0.0, 1.2, 1.9], "rev-vdW-DF2": [0.7, 1.6, 2.2], "optB88-vdW": [-2.5, -0.1, 1.4], "HSE06-D3(BJ)": [-0.3, 1.5, 2.3], "ωB97M-V": [0.1, 1.2, 1.9], "spread": [3.2, 1.7, 0.9]}, "other_reactions": [{"equation": "Mo(CO)₅* + H₂ → Mo(CO)₄(H₂)* + CO", "doubts": ["Some of these results are doubtful; see the notes after them."], "r²SCAN+rVV10": {"top_eV": 1.08, "reaction_energy_with_the_by_product_in_the_gas_eV": 0.98}, "notes_on_the_results": {"doubts": ["Its saddle is DFT's version of a proposed path's top, and wasn't joined to the reactants and the product, so a higher one may lie on the way."]}}], "notes_on_the_results": {"doubts": ["D3's coefficients for Mo switch near these structures, by a step of about 0.08 eV for each such atom, so HSE06-D3(BJ)'s values are less sure."]}}}, "comparison": {"about": "These are calculated steps on ideal slabs, and no forecast of whether or where a film grows, even where the methods agree. A rule that we built on such steps called 22 of 50 published cases of selective deposition rightly (44%), where always saying “no selectivity” gets 25. What follows comes from the same states as the rates above. The precursor's uptake is how often an empty site gains it for at least a second. Where the bound molecule stays that long, every collision is assumed to count, less any that a calculated saddle before that state turns back. Otherwise it's the collisions times the chance of its likeliest reaction that leaves its central atom there. It has a range where a product can fall back or carry that atom off, or where the whole molecule, if it ignored its neighbours, would fill most sites but leaves within a second, as the further step that uses that state up takes a second or no time. Where r²SCAN+rVV10 has a by-product leave within that second, its calculated exit is the further step, and gives no range.", "log10_of_the_precursor's_uptake_on_NiSi(010)_over_that_on_SiO₂": {"r²SCAN+rVV10": ["7.9 to 9.9", 6.4, 5.3], "rev-vdW-DF2": [7.3, 5.9, 4.6], "optB88-vdW": [4.0, 3.2, "1.2 to 2.7"], "spread": [5.9, 3.2, 4.1]}, "at_250_C": "By r²SCAN+rVV10, on NiSi(010) the precursor is taken up by reacting (Mo(CO)₆ → MoC₅O₅* + CO*), at about 10^2 s⁻¹. On SiO₂ the precursor is taken up by reacting (Mo(CO)₆ → Mo(CO)₅* + CO), at about 10^-5 s⁻¹. Its calculated uptake is at least tenfold faster on NiSi(010) by all 3 methods."}, "run_times": {"about": "Measured hours of all the calculations that this pair draws on, most of which other records share. A card is a GPU.", "programs": ["dft", "dft", "PET-MAD-S 1.6.0", "simple-dftd3 1.7"], "r²SCAN+rVV10": {"core_hours": 983.87}, "rev-vdW-DF2": {"core_hours": 58.59}, "optB88-vdW": {"core_hours": 63.0}, "HSE06-D3(BJ)": {"core_hours": 7.72, "card_hours": 0.04}, "ωB97M-V": {"core_hours": 40.62, "card_hours": 0.08}, "searches, and other runs": {"core_hours": 153.49, "card_hours": 0.11}}}